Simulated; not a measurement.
{"formula": "VMnP", "space_group": "P-62m", "property": "orbital make-up of the electronic states", "method": {"name": "r²SCAN, with Löwdin's projections of the states", "program": "our DFT code", "known_error": "In our tests on 61 crystals, our DFT code and VASP agreed within 0.05 eV on a centre and 1 point on a share nine times in ten, but another choice of orbitals often changes a share by 10 to 60% of itself, and typically moves a centre by 0.1 eV, or by 0.3 for an early metal's d and 0.7 for a metal's p."}, "notes": ["Our DFT code projects the states on free atoms' orbitals, made orthogonal by Löwdin's method, and our own script averages over energy, so counts and shares are approximate.", "A shell's centre is the mean energy of the middle 80% of its filled states, over all its element's atoms, and its marks are the means around their 10% and 90% points. Its count includes its share of the bonds, so a formally empty shell has one too.", "Energies are from the Fermi level, and states are counted down to −12 eV, or −17 for V 3d and P 3p. A shell may have gaps between its marks, so its centre is a mean and needn't be a level. Weight in a distant band can pull a mark far out, and the centre too.", "Densities of states are of both spins, and are converged to about 5%, except beside narrow peaks and in dips. Those at the Fermi level are averaged over about 0.1 eV, so beside a steep edge they take in its tail.", "The rest of the states lies in shells that aren't named, such as most elements' outer s, or in no orbital, as between the atoms. Most metals' empty p shells aren't projected on, so their neighbours' counts and shares take in part of that weight.", "The remaining notes are on the crystal's structure and ground state.", "r²SCAN can give a metal moments that are too large, or that the real one lacks, and can choose the wrong order."], "caution": "The crystal's structure or ground state is in some doubt; see the notes after the results.", "values": {"filled_shells": {"V 3d": {"electrons_per_atom": 4.1, "centre_eV": -2.41, "lower_mark_eV": -5.9, "upper_mark_eV": -0.5}, "Mn 3d": {"electrons_per_atom": 5.9, "centre_eV": -2.71, "lower_mark_eV": -5.5, "upper_mark_eV": -0.9}, "P 3p": {"electrons_per_atom": 3.8, "centre_eV": -5.53, "lower_mark_eV": -7.4, "upper_mark_eV": -3.0}}, "states_at_the_fermi_level_per_eV_per_atom": 0.51, "mean_states_per_eV_per_atom_in_ranges_from_the_fermi_level": {"−1.5 to 0 eV": 0.69, "−0.3 to 0 eV": 0.39, "0 to 0.3 eV": 0.71, "0 to 1.5 eV": 1.15}, "shares_at_the_fermi_level_percent": {"V 3d": 59, "Mn 3d": 31, "P 3p": 4, "the rest": 6}, "states_at_the_fermi_level_per_eV_per_atom_of_its_element": {"V 3d": 0.9, "Mn 3d": 0.48, "P 3p": 0.059}}, "structure": {"cell": {"a": 6.128, "c": 3.336}, "sites": [["V", "3f", 0.4081, 0, 0], ["Mn", "3g", 0.7447, 0, 0.5], ["P", "1a", 0, 0, 0], ["P", "2d", "1/3", "2/3", 0.5]], "relaxed_in": "r²SCAN", "starting_structure": "a calculated one from the Open Quantum Materials Database"}, "ground_state": {"method": "r²SCAN", "program": "our DFT code", "energy_above_hull_meV_per_atom": 10, "magnetic_order": "ferrimagnetic"}, "notes_on_the_results": {"notes": ["Within 1.5 eV of the Fermi level the density of states, per eV and atom and averaged over about 0.1 eV, is highest (1.60) at +1.35 eV. Within 1.5 eV of the Fermi level it is lowest (0.37) at −0.15 eV.", "The remaining notes are on the crystal's structure and ground state.", "The crystal lies 10 meV per atom above another structure of this formula, one built by analogy with a form of VFeP, in space group Pnma.", "A non-collinear magnetic order, of which none was calculated, is likely to be lower.", "In its magnetic order, a distortion shifts atoms by up to 0.04 Å, which is averaged out in the structure that is given."]}, "run_times": {"this_property": ["Our DFT code, r²SCAN single point with density of states (9 atoms, 539 k-points, 3,380-point k-mesh for the density of states, spin-polarised): 89 s on 16 vCPUs (AMD EPYC)."]}}